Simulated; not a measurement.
{"formula": "Ti3As2", "space_group": "Pnma", "property": "magnetic ground state among collinear orders", "method": {"name": "r²SCAN", "program": "dft", "known_error": "On metals with no moment on V to Ni or in an f shell in our tests, it told rightly whether a magnet has a net moment or is an antiferromagnet in 4 of 7, gave moments to 7 of 18 that have no magnetic order, and made weak magnets' moments several times too large. Its competing phases and elements may have used any of our builds. Put on one zero, their energies agreed within 0.13 meV per atom in nine of ten, but about one magnetic run in fifty ended in another state."}, "notes": ["The moments are spins alone, and a site's is that within a sphere whose radius is about 0.4 of its atom's shortest bond.", "A label such as Ti1 counts that element's sites, in the structure's order."], "caution": "Some of these results are doubtful; see the notes after them.", "structure": {"cell": {"a": 9.936, "b": 3.564, "c": 9.349}, "sites": [["Ti", "4c", 0.042, 0.25, 0.1239], ["Ti", "4c", 0.2156, 0.25, 0.7944], ["Ti", "4c", 0.3709, 0.25, 0.0713], ["As", "4c", 0.3062, 0.25, 0.4997], ["As", "4c", 0.4731, 0.25, 0.8226]], "relaxed_in": "r²SCAN", "starting_structure": "a calculated one from the Alexandria database"}, "values": {"magnetic_order": "antiferromagnetic", "kind_of_order_is_decided_in_this_method": true, "net_moment_μB_per_formula_unit": 0.0, "site_moments_μB": {"Ti1": [0.05, -0.05], "Ti2": [0.11, -0.11], "Ti3": [0.23, -0.23]}, "list_of_orders": [{"order": "the ground state's order (spins opposed in none of the Ti3–Ti3 pairs at 3.40 Å, all at 5.55 Å and all at 5.99 Å)", "energy_meV_per_magnetic_atom": -4.4}, {"order": "spins opposed in all of the Ti3–Ti3 pairs at 3.40 Å, all at 5.55 Å and none at 5.99 Å", "energy_meV_per_magnetic_atom": -3.9}, {"order": "spins opposed in all of the Ti3–Ti3 pairs at 5.55 Å (0.2 μB on only half of the Ti)", "energy_meV_per_magnetic_atom": -2.4}, {"order": "spins opposed in all of the Ti3–Ti3 pairs at 3.40 Å, half at 5.55 Å and half at 5.99 Å (0.2 μB on only half of the Ti)", "energy_meV_per_magnetic_atom": -1.3}, {"order": "parallel spins (0.1 μB on Ti)", "energy_meV_per_magnetic_atom": 0}]}, "ground_state": {"method": "r²SCAN", "program": "dft", "energy_above_hull_meV_per_atom": 0}, "notes_on_the_results": {"notes": ["By their coarse meshes of k-points, the list's energies can be several meV off.", "Spins are parallel out to 3.56 Å, and opposed in all of the Ti3–Ti3 pairs at 5.55 Å and in all at 5.99 Å. The spins form (100) layers 2.4 to 2.6 Å apart, two up and two down. Only some starts reach its moments, and DFT often gives such a metal moments that the real one lacks, so this one's may not be real.", "This is the lowest state found from 11 collinear starts. The list's distances and energies, per magnetic atom, are from rougher runs with fewer k-points, on the structure relaxed from parallel spins. With the full k-points, and relaxed only where that promised a gain, this state lies 4.4 meV per magnetic atom below the state without moments. Relaxing this order promised next to no gain, so its structure is the one to which the parallel start relaxed. The atoms that count as magnetic here are 1/3 of the Ti."]}}